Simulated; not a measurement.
{"formula": "Ca3Ga2Ge3", "space_group": "Cmcm", "property": "plasma frequency and Fermi velocity", "method": {"name": "r²SCAN", "program": "The DFT code and BoltzTraP2 26.3.1", "known_error": "In our tests on 28 metals, its plasma frequencies missed the measured ones by 13% in the median and were mostly too high, most of all in the magnets Fe and FeSn, at 1.7 and 2.6 times the measured."}, "notes": ["BoltzTraP2 interpolated the bands from 283 irreducible k-points. The sums over the Fermi surface are at 300 K, without spin–orbit coupling. The plasma frequency is Drude's, unscreened. All electrons are taken to have one mean free path λ, which isn't calculated. Correlations that make electrons heavier are left out."], "structure": {"cell": {"a": 4.281, "b": 11.442, "c": 15.041}, "sites": [["Ca", "4c", 0, 0.0466, 0.25], ["Ca", "8f", 0, 0.3436, 0.1081], ["Ga", "8f", 0, 0.3801, 0.6258], ["Ge", "4c", 0, 0.7721, 0.25], ["Ge", "8f", 0, 0.096, 0.0373]], "relaxed_in": "r²SCAN", "starting_structure": "a calculated one from the Alexandria database"}, "values": {"plasma_frequency_eV": 2.67, "rms_fermi_velocity_1e5_m_per_s": 4.08, "resistivity_times_mean_free_path_1e-16_ohm_m2": 30.6, "lowest_plasma_frequency_eV": 1.99, "highest_plasma_frequency_eV": 3.03, "resistivity_times_mean_free_path_along_best_axis_1e-16_ohm_m2": 23.8, "resistivity_times_mean_free_path_along_worst_axis_1e-16_ohm_m2": 52.9}, "ground_state": {"method": "r²SCAN", "program": "dft", "energy_above_hull_meV_per_atom": 87, "magnetic_order": "none"}, "notes_on_the_results": {"notes": ["The plasma frequency is 3.03 eV along b, 2.88 along a and 1.99 along c, with a root mean square of 2.67. On their own k-mesh, these sums have 0.38 states per eV and atom at the Fermi level.", "The resistivity times λ is 23.8 × 10⁻¹⁶ Ω m² along b, 26.9 along a and 52.9 along c, with a harmonic mean of 30.6."]}, "run_times": {"this_property": ["r²SCAN single point with band energies, 5 runs (16 atoms, 180 k-points): from 29 s (bands at 50 k-points) to 89 s (bands at 320 k-points) on 16 vCPUs (Intel Xeon), summing to 4.5 min.", "BoltzTraP2, band interpolation and Boltzmann transport, 3 runs (16 atoms, 6 bands): from 2 s (114 irreducible k-points) to 3 s (50 irreducible k-points) on 4 vCPUs (AMD EPYC), summing to 7 s.", "Together these used 73 vCPU-minutes."]}}